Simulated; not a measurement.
{"formula": "TlCuHfSe3", "space_group": "Cmcm", "property": "band gap under pressure", "method": {"name": "r²SCAN, from cells of slightly less and more volume with the shape and atoms relaxed, at 0 K", "program": "dft", "known_error": "In our tests of r²SCAN on nine mostly stiff crystals without moments, the gap's dE/d ln V was on average 1.0 eV from the measured one and its dE/dP 7 meV per GPa, though a soft crystal's error per GPa can be many times that."}, "notes": ["The slopes leave out spin–orbit coupling, which can change them.", "The remaining notes are on the crystal's structure and ground state.", "r²SCAN puts Cu's and Ag's filled d levels too high, so such a compound's gap is typically 0.6 to 1.1 eV too narrow, and can close."], "caution": "Some of these results are doubtful; see the notes after them.", "structure": {"cell": {"a": 3.848, "b": 14.698, "c": 10.142}, "sites": [["Tl", "4c", 0, 0.2516, 0.25], ["Cu", "4c", 0, 0.5375, 0.25], ["Hf", "4a", 0, 0, 0], ["Se", "4c", 0, 0.9355, 0.25], ["Se", "8f", 0, 0.3758, 0.549]], "relaxed_in": "r²SCAN", "starting_structure": "a calculated one from the Materials Project"}, "values": {"gap_slope_with_pressure_meV_per_GPa": 1.5, "gap_slope_with_log_volume_eV": -0.06, "least_direct_gap_slope_with_log_volume_eV": -0.02, "hydrostatic_bulk_modulus_GPa": 39.0}, "ground_state": {"method": "r²SCAN", "program": "dft", "energy_above_hull_meV_per_atom": 0, "band_gap_eV": 0.71, "band_gap_with_spin_orbit_eV": 0.68, "magnetic_order": "none"}, "notes_on_the_results": {"notes": ["With 2% less and more volume (steps of 0.02 in ln V), and the shape and atoms relaxed, the pressure changes by +0.82 and −0.74 GPa, which is a bulk modulus of 39.0 GPa. Each 1% of volume changes a by 0.22%, b by 0.61% and c by 0.17%.", "The r²SCAN gap changes by +1 meV when squeezed and by −1 meV when stretched, so dE/d ln V is −0.06 eV and dE/dP is 1.5 meV per GPa.", "The least direct gap changes by +1 meV when squeezed and by 0 meV when stretched, so its dE/d ln V is −0.02 eV and its dE/dP is 0.6 meV per GPa.", "A slope of under 1 eV in the volume is within the method's error, so even its sign is unsure."]}, "run_times": {"this_property": ["r²SCAN relaxation in a fixed cell, 6 runs (12 atoms, 144 k-points): from 11 s (1 step) to 20 s (4 steps) on 16 vCPUs (AMD EPYC), summing to 95 s.", "r²SCAN single point with band energies (12 atoms, 96 k-points, bands at 26 k-points): 18 s on 4 vCPUs (AMD EPYC).", "r²SCAN single point with band energies, 2 runs (12 atoms, 96 k-points, bands at 54 k-points): 10 to 12 s each on 16 vCPUs (AMD EPYC).", "Together these used 32 vCPU-minutes."]}}